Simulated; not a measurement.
{"material": "amorphous SiO₂/largely crystalline HfO₂ with an oxide layer of Nb", "family": "dipole layers between amorphous silica and largely crystalline hafnia", "design": {"dopant": "Nb", "codopant": null, "share": 50}, "added_cations_1e14_per_cm2": {"Nb": 7.26}, "method": "Learned potentials made this structure. NEP89 quenched the two films, and PET-MAD relaxed them, and then, with every mass set to 25 u, melted the middle of the stack at 5000 K, held it at 3200 K for 4.5 ps, cooled it to 1400 K in 9 ps and then to 100 K, and relaxed it. r²SCAN at 500 eV (PAW, Γ point, dipole correction) then relaxed it for up to 12 steps, towards 0.12 eV/Å. Atoms tagged 0 stayed where the potentials put them, and those tagged 2 moved as one body. The undoped stacks' and crystalline oxides' values were calculated beforehand in the DFT code, with the same PAW files. A threshold shift is the vacuum step of a blank, which is the same stack with a layer of HfO₂, less this stack's.", "check_against_measurements": "This method missed its check: for six elements, differences between mean shifts were 0.32 V off, where 0.25 was allowed and predicting no change gives 0.44. That supports a large change's direction, and not its size. The other quantities are unchecked. No measured shift was compared for Nb.", "limits": "There is no silicon channel, gate metal or fixed charge, and the layer was put at the interface by hand. The potentials have no explicit long-range electrostatics. PET-MAD's energies favour large dipoles more than r²SCAN's do, so it probably exaggerates differences between layers. The slab's free faces can set its gap. The melt's height is fixed by an assumed volume for each oxide, which the added thickness mostly repeats.", "note": "This is one small glass. Its step scatters from glass to glass by 0.6 to 1.2 V, depending on the layer, so only the mean of many is a prediction. A state's shares are as the DFT code divides it among the atoms, and another division would give other shares.", "zero_of_the_shifts": "The blank only adds HfO₂ to HfO₂, which should shift nothing, yet its vacuum step lies 0.26 ± 0.05 V from that of the stack with no layer, for an unknown cause. So the zero of these shifts is unsure by about that much, and those from the blank were mostly more negative than the measured ones. This layer's mean shift is negative from the blank and positive from the stack with no layer, so the calculation doesn't show which way it moves a threshold.", "threshold_shift_of_all_cells_V": {"mean": -0.194, "standard_error": 0.054, "cells": 128, "mean_from_the_stack_with_no_layer": 0.071}, "r2SCAN": {"vacuum_step_hafnia_less_silica_eV": -1.032, "slab_gap_eV": 2.654, "highest_filled_state_shares": {"Si": 0.0, "O": 0.93, "Hf": 0.05, "Nb": 0.02}, "lowest_empty_state_shares": {"Si": 0.0, "O": 0.31, "Hf": 0.05, "Nb": 0.63}, "threshold_shift_V": -0.885, "largest_force_left_eV_per_angstrom": 0.107, "dopants": {"Nb": {"effective_coordination_number": 4.74, "oxygen_bond_angstrom": 1.931, "share_of_its_oxygens_on_Si": 0.03, "share_of_its_oxygens_on_Hf": 0.76}}, "Si_O_Si_bridges": 47, "oxygens_on_one_Si": 2, "O_O_bonds": 0}, "structure_from_the_learned_potentials": {"cell_angstrom": [10.5, 10.5, 30.0], "elements": "Si Si O O Si O Si O O O O O Si O O O Si O O O O Si O O Si O O O O O Si O O O O O O Si O O Si O O O Si O O O O O O Si O Si O O O Si O Si Si O Si Si Si Si Si O Si O Si O O O O Hf O Hf O O Hf O O Hf Hf Hf O Hf Hf O Hf O O O O O O O O Hf Hf O O O Hf Hf O Hf O O O O O Hf O O Hf Hf O O O Hf O O O O O Hf O O O Hf Hf O O O O Hf Hf Hf O O O O Nb O O O O Nb O O O O O Nb O O O Nb O Nb O O Nb O O O Nb O O Nb", "tags": "1110110010101001010011110011100110001110111001110010000001111010000001102221222211111211211112222121222122122211211222111121112111222122112121211111111111111111111111111111", "positions_angstrom": [[9.676, 7.51, 11.763], [9.773, 4.68, 11.392], [9.48, 7.636, 10.149], [8.092, 8.083, 7.878], [0.206, 2.855, 9.202], [8.235, 7.738, 12.491], [3.524, 4.917, 7.903], [3.116, 3.634, 6.959], [1.927, 9.683, 10.907], [4.098, 6.416, 5.412], [4.104, 3.214, 11.494], [0.769, 2.7, 5.982], [1.696, 9.086, 12.453], [2.774, 8.664, 6.382], [2.64, 6.227, 7.544], [7.692, 1.416, 9.786], [5.498, 5.743, 6.044], [0.11, 4.264, 10.05], [1.29, 6.825, 5.456], [4.812, 10.078, 5.976], [4.083, 8.382, 10.35], [4.352, 4.621, 10.712], [10.328, 6.04, 12.035], [3.936, 0.531, 10.925], [6.309, 0.128, 6.17], [5.06, 5.32, 7.55], [5.491, 8.032, 12.537], [4.105, 5.944, 11.569], [3.337, 4.604, 9.456], [6.863, 2.955, 7.613], [2.055, 2.389, 6.939], [5.205, 2.078, 9.388], [1.741, 9.79, 13.921], [10.346, 6.828, 7.797], [1.585, 2.335, 8.497], [8.13, 5.674, 8.891], [0.588, 1.46, 13.06], [7.389, 0.727, 11.236], [6.124, 1.53, 11.85], [6.619, 6.899, 5.988], [10.032, 1.802, 11.917], [10.418, 1.744, 10.356], [6.716, 7.048, 10.523], [3.594, 10.123, 8.411], [2.75, 7.057, 6.151], [8.174, 4.835, 11.258], [5.877, 4.614, 10.147], [7.069, 9.651, 11.111], [6.418, 1.572, 5.411], [9.166, 7.465, 5.556], [8.683, 0.972, 12.16], [3.431, 10.082, 6.804], [10.021, 4.987, 6.045], [7.791, 7.989, 6.27], [2.642, 0.963, 6.44], [6.151, 4.342, 5.436], [6.517, 0.387, 7.755], [4.128, 7.543, 11.77], [0.162, 8.59, 12.363], [3.345, 9.808, 10.044], [4.813, 1.86, 10.952], [9.66, 3.036, 7.966], [7.177, 5.533, 10.192], [9.029, 7.041, 8.717], [10.364, 6.546, 6.186], [6.956, 3.012, 5.98], [6.589, 1.735, 8.64], [8.534, 3.008, 5.583], [9.867, 3.431, 6.391], [9.909, 3.41, 12.417], [6.876, 8.153, 11.703], [7.341, 9.453, 5.717], [6.021, 7.44, 24.583], [8.414, 9.189, 22.576], [3.214, 0.439, 24.531], [5.684, 3.7, 19.388], [5.692, 2.19, 22.772], [9.83, 0.436, 23.061], [6.021, 0.44, 24.584], [3.164, 9.19, 22.574], [0.372, 7.433, 19.3], [1.848, 4.176, 20.227], [4.372, 3.944, 20.943], [2.72, 1.972, 20.528], [8.152, 9.73, 17.365], [7.165, 9.189, 24.161], [0.916, 4.721, 14.499], [8.433, 2.234, 20.376], [4.579, 7.44, 23.057], [5.162, 5.035, 14.316], [3.037, 8.969, 20.327], [9.618, 5.466, 16.439], [1.946, 0.545, 17.198], [5.692, 5.689, 22.771], [3.163, 2.191, 22.574], [0.772, 0.436, 24.587], [3.163, 5.693, 22.574], [1.032, 2.201, 19.084], [8.462, 3.94, 24.535], [8.091, 5.694, 20.517], [1.917, 5.687, 24.162], [6.021, 3.941, 24.585], [0.442, 9.188, 22.774], [6.373, 2.256, 17.877], [7.166, 5.689, 24.162], [1.916, 2.187, 24.161], [7.17, 3.964, 20.81], [7.166, 2.188, 24.162], [0.771, 3.938, 24.589], [3.212, 3.939, 24.53], [4.34, 7.435, 21.001], [1.487, 8.936, 18.652], [8.413, 2.19, 22.577], [2.66, 2.438, 17.139], [6.9, 5.397, 18.837], [3.213, 7.44, 24.533], [9.829, 7.437, 23.062], [4.58, 3.94, 23.057], [4.262, 0.454, 20.882], [9.733, 3.957, 20.816], [5.67, 6.691, 16.709], [3.353, 5.787, 20.168], [0.441, 5.687, 22.775], [9.537, 2.689, 15.542], [9.372, 5.917, 18.934], [8.893, 1.042, 18.365], [0.441, 2.188, 22.777], [1.512, 9.451, 15.846], [6.529, 1.729, 20.234], [1.73, 0.218, 20.405], [0.773, 7.437, 24.586], [1.918, 9.186, 24.16], [9.829, 3.937, 23.062], [6.025, 9.639, 17.238], [8.462, 7.44, 24.536], [8.462, 0.438, 24.534], [7.119, 9.85, 19.39], [5.471, 0.559, 18.967], [4.581, 0.441, 23.059], [0.44, 0.217, 18.632], [5.691, 9.19, 22.771], [9.319, 0.426, 20.93], [8.413, 5.691, 22.576], [3.9, 2.065, 18.863], [4.937, 4.912, 15.999], [1.808, 7.246, 20.619], [9.017, 3.39, 18.467], [2.805, 7.902, 12.606], [10.187, 9.922, 16.721], [8.058, 2.414, 16.936], [1.229, 5.863, 18.308], [4.271, 4.829, 18.594], [7.159, 7.516, 20.66], [8.106, 7.714, 17.002], [4.282, 3.137, 16.296], [8.02, 5.878, 17.244], [0.927, 7.511, 15.903], [1.968, 2.187, 15.204], [3.627, 7.284, 18.646], [4.628, 8.2, 17.354], [3.04, 5.627, 16.079], [1.198, 5.71, 16.149], [7.104, 4.298, 16.4], [9.634, 7.462, 20.977], [0.498, 2.872, 14.441], [7.771, 0.812, 16.102], [3.405, 8.746, 16.126], [1.157, 3.787, 17.177], [0.366, 4.157, 19.01], [4.106, 9.636, 18.76], [9.463, 9.023, 19.033], [8.256, 9.003, 20.599]]}, "structure_after_r2SCAN": {"cell_angstrom": [10.5, 10.5, 30.0], "elements": "Si Si O O Si O Si O O O O O Si O O O Si O O O O Si O O Si O O O O O Si O O O O O O Si O O Si O O O Si O O O O O O Si O Si O O O Si O Si Si O Si Si Si Si Si O Si O Si O O O O Hf O Hf O O Hf O O Hf Hf Hf O Hf Hf O Hf O O O O O O O O Hf Hf O O O Hf Hf O Hf O O O O O Hf O O Hf Hf O O O Hf O O O O O Hf O O O Hf Hf O O O O Hf Hf Hf O O O O Nb O O O O Nb O O O O O Nb O O O Nb O Nb O O Nb O O O Nb O O Nb", "tags": "1110110010101001010011110011100110001110111001110010000001111010000001102221222211111211211112222121222122122211211222111121112111222122112121211111111111111111111111111111", "positions_angstrom": [[9.724, 7.478, 11.777], [9.868, 4.611, 11.418], [9.498, 7.605, 10.162], [8.092, 8.083, 7.878], [0.21, 2.86, 9.18], [8.296, 7.715, 12.53], [3.524, 4.917, 7.903], [3.116, 3.634, 6.959], [1.969, 9.539, 10.717], [4.098, 6.416, 5.412], [4.14, 3.125, 11.489], [0.769, 2.7, 5.982], [1.799, 8.969, 12.258], [2.774, 8.664, 6.382], [2.64, 6.227, 7.544], [7.687, 1.391, 9.788], [5.498, 5.743, 6.044], [0.197, 4.255, 10.047], [1.29, 6.825, 5.456], [4.812, 10.078, 5.976], [4.211, 8.31, 10.264], [4.445, 4.518, 10.688], [10.357, 6.001, 12.063], [3.986, 0.414, 10.948], [6.309, 0.128, 6.17], [5.06, 5.32, 7.55], [5.508, 8.014, 12.515], [4.283, 5.84, 11.562], [3.394, 4.577, 9.458], [6.863, 2.955, 7.613], [2.055, 2.389, 6.939], [5.2, 2.015, 9.403], [2.193, 9.741, 13.614], [10.346, 6.828, 7.797], [1.585, 2.335, 8.497], [8.13, 5.674, 8.891], [0.973, 1.317, 12.586], [7.462, 0.686, 11.244], [6.173, 1.45, 11.866], [6.619, 6.899, 5.988], [10.13, 1.757, 11.829], [10.324, 1.714, 10.237], [6.776, 6.956, 10.599], [3.594, 10.123, 8.411], [2.75, 7.057, 6.151], [8.27, 4.721, 11.235], [5.965, 4.497, 10.117], [7.154, 9.6, 11.126], [6.418, 1.572, 5.411], [9.166, 7.465, 5.556], [8.78, 0.945, 12.155], [3.431, 10.082, 6.804], [10.021, 4.987, 6.045], [7.791, 7.989, 6.27], [2.642, 0.963, 6.44], [6.151, 4.342, 5.436], [6.517, 0.387, 7.755], [4.217, 7.443, 11.671], [0.237, 8.571, 12.345], [3.429, 9.724, 9.993], [4.852, 1.755, 10.975], [9.66, 3.036, 7.966], [7.243, 5.45, 10.224], [9.029, 7.041, 8.717], [10.364, 6.546, 6.186], [6.956, 3.012, 5.98], [6.589, 1.735, 8.64], [8.534, 3.008, 5.583], [9.867, 3.431, 6.391], [10.088, 3.321, 12.395], [6.931, 8.108, 11.734], [7.341, 9.453, 5.717], [7.216, 7.154, 23.987], [9.609, 8.903, 21.98], [4.409, 0.153, 23.934], [6.833, 3.439, 18.79], [6.887, 1.904, 22.176], [11.026, 0.15, 22.465], [7.216, 0.154, 23.987], [4.359, 8.905, 21.977], [1.517, 7.134, 18.695], [2.994, 3.895, 19.657], [5.526, 3.663, 20.339], [3.851, 1.708, 19.951], [9.214, 9.381, 16.829], [8.36, 8.903, 23.564], [1.954, 4.407, 13.937], [9.575, 1.952, 19.804], [5.774, 7.154, 22.46], [6.306, 4.787, 13.643], [4.178, 8.673, 19.73], [10.775, 5.139, 15.903], [2.964, 0.332, 16.721], [6.887, 5.403, 22.175], [4.358, 1.905, 21.978], [1.967, 0.15, 23.99], [4.358, 5.407, 21.978], [2.003, 1.926, 18.657], [9.657, 3.655, 23.939], [9.253, 5.381, 19.947], [3.112, 5.401, 23.565], [7.216, 3.655, 23.989], [1.637, 8.902, 22.177], [7.412, 1.987, 17.27], [8.361, 5.403, 23.565], [3.112, 1.901, 23.565], [8.318, 3.673, 20.244], [8.361, 1.903, 23.565], [1.966, 3.652, 23.993], [4.407, 3.653, 23.933], [5.496, 7.148, 20.389], [2.567, 8.687, 18.083], [9.608, 1.905, 21.981], [3.817, 2.147, 16.471], [8.04, 5.144, 18.271], [4.408, 7.154, 23.936], [11.024, 7.151, 22.465], [5.775, 3.655, 22.461], [5.438, 0.189, 20.28], [10.878, 3.698, 20.245], [6.661, 6.449, 16.056], [4.494, 5.511, 19.552], [1.636, 5.402, 22.178], [10.646, 2.43, 15.185], [10.537, 5.602, 18.367], [9.925, 0.753, 17.832], [1.636, 1.902, 22.18], [2.501, 9.205, 15.47], [7.682, 1.465, 19.616], [2.893, -0.063, 19.859], [1.968, 7.151, 23.99], [3.113, 8.9, 23.564], [11.024, 3.651, 22.466], [7.108, 9.355, 16.66], [9.657, 7.154, 23.94], [9.658, 0.152, 23.938], [8.202, 9.537, 18.843], [6.574, 0.283, 18.399], [5.776, 0.155, 22.462], [1.472, -0.048, 18.212], [6.886, 8.904, 22.174], [10.545, 0.133, 20.291], [9.608, 5.406, 21.98], [4.969, 1.788, 18.25], [6.086, 4.64, 15.329], [2.941, 6.957, 20.024], [10.087, 3.115, 17.915], [2.783, 7.671, 12.358], [11.219, 9.631, 16.289], [9.144, 2.063, 16.421], [2.395, 5.545, 17.741], [5.418, 4.553, 17.984], [8.293, 7.193, 20.13], [9.189, 7.376, 16.416], [5.411, 2.857, 15.594], [9.17, 5.538, 16.676], [2.022, 7.215, 15.488], [3.023, 1.83, 14.563], [4.699, 7.03, 18.049], [5.679, 7.958, 16.73], [4.156, 5.334, 15.43], [2.332, 5.409, 15.592], [8.172, 4.069, 15.817], [10.79, 7.176, 20.384], [1.502, 2.578, 13.964], [8.885, 0.478, 15.555], [4.453, 8.545, 15.52], [2.334, 3.462, 16.628], [1.497, 3.858, 18.462], [5.18, 9.389, 18.151], [10.528, 8.681, 18.465], [9.365, 8.672, 20.033]]}, "run_times": ["melt and quench of 2 cells with the learned potential PET-MAD, 64 runs (172 atoms): 2,460 to 5,323 s each on 4 vCPUs (AMD EPYC, Intel Xeon).", "r²SCAN relaxation, 128 runs (172 atoms): 103 to 619 s each on 16 vCPUs (AMD EPYC, Intel Xeon).", "HSE06 single point, 4 runs (172 atoms): 422 to 573 s each on 16 vCPUs (AMD EPYC)."]}